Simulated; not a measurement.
{"formula": "Rb2Ba(CO3)2", "space_group": "R-3m", "property": "relaxed structure and formation energy", "method": {"name": "r²SCAN", "program": "dft", "known_error": "On oxides and halides in our tests, it missed measured formation enthalpies by 0.07 eV per atom and volumes by 1% on average. Its competing phases and elements may have used any of our builds. Put on one zero, their energies agreed within 0.13 meV per atom in nine of ten, but about one magnetic run in fifty ended in another state."}, "notes": ["A learned potential took the relaxation's first steps, and DFT finished it. No distortion of lower symmetry was looked for, except any that an order of spins or orbitals brings, so the crystal may be unstable against one.", "The hull is built from a list of measured and predicted phases of these elements, in the same method. Most of those were relaxed by a learned potential and then loosely by DFT, which in a few left the potential's cell as it was.", "The formation energy is relative to bcc Rb, bcc Ba, graphite and O₂ molecules.", "Our list of phases has no other structure of this formula, so none was compared.", "The gap in r²SCAN is typically 20 to 30% too narrow, by our tests."], "structure": {"cell": {"a": 5.668, "c": 20.441}, "sites": [["Rb", "6c", 0, 0, 0.2016], ["Ba", "3a", 0, 0, 0], ["C", "6c", 0, 0, 0.4194], ["O", "18h", 0.1315, 0.8685, 0.5807]], "relaxed_in": "r²SCAN", "before_relaxation": {"source": "a calculated one, made by putting other elements into a structure from the Materials Project or the Crystallography Open Database and relaxing it with the learned potential PET-OMat", "space_group": "R-3m", "cell": {"a": 5.736, "c": 21.06}, "sites": [["Rb", "6c", 0, 0, 0.2042], ["Ba", "3a", 0, 0, 0], ["C", "6c", 0, 0, 0.4172], ["O", "18h", 0.1313, 0.8687, 0.5829]]}}, "values": {"formation_energy_eV_per_atom": -2.117, "energy_above_hull_meV_per_atom": 25, "cohesive_energy_eV_per_atom": 5.37, "band_gap_eV": 4.15, "gap_is_direct": true, "least_direct_gap_eV": 4.15, "density_g_per_cm3": 3.75, "volume_Å3_per_atom": 17.24, "magnetic_order": "none", "dimensions_of_bonding": 3, "is_polar": false, "nearest_neighbours_Å": {"C–O": 1.29, "Ba–O": 2.65, "Rb–O": 3.0}, "neighbours": {"Rb": "9 O (6 at 3.00 and 3 at 3.08 Å)", "Ba": "6 O at 2.65 Å [BaO₆ octahedron, angles 81 to 99°]", "C": "3 O at 1.29 Å", "O": "1 C at 1.29 Å, 1 Ba at 2.65 Å and 3 Rb (2 at 3.00 and 1 at 3.08 Å)"}, "shortest_distances_of_other_pairs_Å": {"Rb–C": 3.4, "Rb–Rb": 3.57}, "lowest_mixture_of_other_formulas": [{"formula": "Rb2CO3", "space_group": "P2_1/c", "share_of_atoms": 0.545, "formation_energy_eV_per_atom": -1.885, "structure_is_from": "the Materials Project"}, {"formula": "BaCO3", "space_group": "Pnma", "share_of_atoms": 0.455, "formation_energy_eV_per_atom": -2.45, "structure_is_from": "the Materials Project"}], "energy_above_that_mixture_meV_per_atom": 25}, "notes_on_the_results": {"notes": ["Through its 6 O, Ba shares corners with 6 C. Through its 3 O, C shares corners with 3 Ba. That count leaves out Rb.", "No moments survive from a start with parallel spins.", "The band gap is direct, at Γ."]}, "run_times": {"relaxation_and_ground_state": ["r²SCAN single point, 2 runs (11 atoms): 11 s (245 k-points) and 21 s (4×4×4 k-mesh, spin-polarised) on 4 vCPUs (Intel Xeon).", "r²SCAN relaxation (11 atoms, 4×4×4 k-mesh, 5 steps): 15 s on 4 vCPUs (Intel Xeon Platinum 8175M).", "r²SCAN single point with band energies, 2 runs (11 atoms, 4×4×4 k-mesh): 9 s (bands at 50 k-points) and 17 s (bands at 3 k-points) on 4 vCPUs.", "Together these used 4.9 vCPU-minutes."]}}